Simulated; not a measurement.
{"formula": "MgZn3Se4", "space_group": "P-43m", "property": "Raman spectrum", "method": {"name": "harmonic modes at Γ, from force constants, Born charges and Raman tensors by perturbation theory in r²SCAN, with Placzek's formula for a powder's areas at 532 nm and 300 K, off resonance", "program": "The DFT code, with our own scripts for the modes, their symmetries and their areas", "known_error": "In our tests on 40 insulators, half of 110 measured Raman lines were met within 1.4%, and nine in ten within 7%; the line of largest area was the one that is measured strongest in 8 of 10 crystals (whose spectra we took from memory), and no efficiency was set against a measured one."}, "notes": ["Strongest means of largest area. Widths aren't calculated, and a narrow line may stand taller.", "The remaining notes are on the crystal's structure and ground state.", "The gap in r²SCAN is typically 20 to 30% too narrow, by our tests."], "caution": "Some of these results are doubtful; see the notes after them.", "structure": {"cell": {"a": 5.738}, "sites": [["Mg", "1a", 0, 0, 0], ["Zn", "3c", 0, 0.5, 0.5], ["Se", "4e", 0.2562, 0.2562, 0.2562]], "relaxed_in": "r²SCAN", "starting_structure": "an ordered model of a disordered alloy, made by putting other elements into a structure from the Materials Project or the Crystallography Open Database and relaxing it with the learned potential PET-OMat"}, "values": {"lines_allowed_by_symmetry": 6, "strongest_line_cm-1": 78, "strongest_line_percent_of_area": 73, "strongest_line_efficiency_1e-9_per_cm_per_sr": 53, "total_efficiency_1e-9_per_cm_per_sr": 72, "lines": [{"frequency_cm-1": 78, "symmetry": "T2", "area_percent_of_strongest": 100, "kinetic_energy_and_motion": "Se 55%, Zn 32%"}, {"frequency_cm-1": 188, "symmetry": "E", "area_percent_of_strongest": 15, "kinetic_energy_and_motion": "Se 100%"}, {"frequency_cm-1": 189, "symmetry": "A1", "area_percent_of_strongest": 3, "kinetic_energy_and_motion": "Se 100%"}, {"frequency_cm-1": 198, "symmetry": "T2", "area_percent_of_strongest": 10, "kinetic_energy_and_motion": "Zn 77%, Se 23%; stretches Zn–Se"}, {"frequency_cm-1": 200, "symmetry": "T2", "area_percent_of_strongest": 2, "kinetic_energy_and_motion": "Zn 53%, Se 47%; stretches Zn–Se"}, {"frequency_cm-1": 301, "symmetry": "T2", "area_percent_of_strongest": 7, "kinetic_energy_and_motion": "Mg 82%, Se 17%; stretches Mg–Se"}], "optical_modes_by_where_symmetry_allows_them": {"Raman": "A1 + E", "Raman and infrared": "4T2", "neither Raman nor infrared": "2T1"}, "mean_electronic_permittivity": 5.78}, "ground_state": {"method": "r²SCAN", "program": "dft", "energy_above_hull_meV_per_atom": 14, "magnetic_order": "none"}, "notes_on_the_results": {"notes": ["With a least direct gap of only 2.13 eV in r²SCAN, the Raman strengths are rough, and in our test a gap of 1.2 eV gave ZnO the wrong strongest line. They grow fast as a gap narrows, so any error in the gap shows in them, and a laser of 2.33 eV that is near the real gap, or above it, gives other strengths, by resonance.", "Polar modes are given at their transverse frequencies, with only the Raman area that is scattered within about 15 cm⁻¹ of those. Their longitudinal and oblique waves scatter at other frequencies, up to 319 cm⁻¹, and are left out of the lines, the total and the shares.", "A separate calculation of its harmonic spectrum, by frozen waves, found no imaginary mode at its own wavevectors."]}, "run_times": {"this_property": ["r²SCAN DFPT Γ-point phonons, permittivity and Born charges with their ground state (8 atoms, 5×5×5 k-mesh, 5×5×5 k-mesh for the density and further k-points of its own for the field's response): 76 s on 4 vCPUs (Intel Xeon 6975P-C).", "r²SCAN DFPT Raman tensors and χ⁽²⁾ with their ground state (8 atoms, 4×4×4 k-mesh, 7×7×7 k-mesh for the density and further k-points of its own for the field's response): 68 s on 16 vCPUs (AMD EPYC).", "Together these used 23 vCPU-minutes."]}}